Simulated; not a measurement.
{"material": "amorphous SiO₂/largely crystalline HfO₂ with an oxide layer of 50% Al and 50% P", "family": "dipole layers between amorphous silica and largely crystalline hafnia", "design": {"dopant": "P", "codopant": "Al", "share": 50}, "added_cations_1e14_per_cm2": {"Al": 3.63, "P": 3.63}, "method": "Learned potentials made this structure. NEP89 quenched the two films, and PET-MAD relaxed them, and then, with every mass set to 25 u, melted the middle of the stack at 5000 K, held it at 3200 K for 4.5 ps, cooled it to 1400 K in 9 ps and then to 100 K, and relaxed it. r²SCAN at 500 eV (PAW, Γ point, dipole correction) then relaxed it for up to 12 steps, towards 0.12 eV/Å. Atoms tagged 0 stayed where the potentials put them, and those tagged 2 moved as one body. The undoped stacks' and crystalline oxides' values were calculated beforehand in the DFT code, with the same PAW files. A threshold shift is the vacuum step of a blank, which is the same stack with a layer of HfO₂, less this stack's. In trials with P alone, no chain of bonds joined the silica to the hafnia in 3 of 16 cells. The shift of such a cell is that of two separate faces with the oxide between them, and not of a bonded gate stack.", "check_against_measurements": "This method missed its check: for six elements, differences between mean shifts were 0.32 V off, where 0.25 was allowed and predicting no change gives 0.44. That supports a large change's direction, and not its size. The other quantities are unchecked. Measured with Al alone, in other stacks: +40 mV for each 10¹⁴/cm² (Suarez-Segovia et al., IEEE Electron Device Letters), and +0.12 V for 0.56 nm of its oxide (Zheng et al., IEEE Transactions on Electron Devices, 2022). No measured shift was compared for P.", "limits": "There is no silicon channel, gate metal or fixed charge, and the layer was put at the interface by hand. The potentials have no explicit long-range electrostatics. PET-MAD's energies favour large dipoles more than r²SCAN's do, so it probably exaggerates differences between layers. The slab's free faces can set its gap. The melt's height is fixed by an assumed volume for each oxide, which the added thickness mostly repeats.", "note": "This is one small glass. Its step scatters from glass to glass by 0.6 to 1.2 V, depending on the layer, so only the mean of many is a prediction. A state's shares are as the DFT code divides it among the atoms, and another division would give other shares.", "zero_of_the_shifts": "The blank only adds HfO₂ to HfO₂, which should shift nothing, yet its vacuum step lies 0.26 ± 0.05 V from that of the stack with no layer, for an unknown cause. So the zero of these shifts is unsure by about that much, and those from the blank were mostly more negative than the measured ones. This layer's mean shift is negative from the blank and positive from the stack with no layer, so the calculation doesn't show which way it moves a threshold.", "threshold_shift_of_all_cells_V": {"mean": -0.025, "standard_error": 0.11, "cells": 124, "mean_from_the_stack_with_no_layer": 0.246}, "r2SCAN": {"vacuum_step_hafnia_less_silica_eV": -1.107, "slab_gap_eV": 4.205, "highest_filled_state_shares": {"O": 0.95, "Si": 0.0, "Hf": 0.04, "Al": 0.0, "P": 0.0}, "lowest_empty_state_shares": {"O": 0.39, "Si": 0.0, "Hf": 0.61, "Al": 0.0, "P": 0.0}, "threshold_shift_V": 0.08, "largest_force_left_eV_per_angstrom": 0.084, "dopants": {"Al": {"effective_coordination_number": 4.32, "oxygen_bond_angstrom": 1.807, "share_of_its_oxygens_on_Si": 0.0, "share_of_its_oxygens_on_Hf": 0.6}, "P": {"effective_coordination_number": 3.97, "oxygen_bond_angstrom": 1.537, "share_of_its_oxygens_on_Si": 0.12, "share_of_its_oxygens_on_Hf": 0.5}}, "Si_O_Si_bridges": 47, "oxygens_on_one_Si": 2, "O_O_bonds": 0}, "structure_from_the_learned_potentials": {"cell_angstrom": [10.5, 10.5, 29.0], "elements": "O Si O Si O O O O O O Si O Si O O O O Si O Si O O O Si O O Si O O O O Si Si Si O O Si O Si O O O O O O O Si Si Si O Si O Si Si O Si O O O O Si O Si Si O O O O O O Si O O Hf O O O O O O O Hf O O Hf O O Hf Hf Hf Hf O O O O O Hf O O O O O Hf O Hf Hf Hf O Hf O Hf Hf O O O Hf O Hf Hf O O O O Hf O O O O O O Hf O O Hf O O Hf O O Hf Hf O O O O Al Al O P Al O O O P O O O O O O Al O O O P O O P", "tags": "100011000101101101011011100110011111000111001110001001111000010000000100112112122211122211122211212112212121122112112112212212222112221121122211111111111111111111111111", "positions_angstrom": [[1.14, 2.942, 10.189], [8.499, 0.38, 6.237], [6.005, 5.307, 7.83], [9.253, 5.872, 6.772], [6.939, 2.359, 11.771], [6.915, 4.019, 9.814], [2.183, 1.842, 8.018], [8.112, 10.235, 7.681], [0.698, 2.908, 6.098], [6.089, 9.284, 9.444], [9.8, 2.844, 6.945], [9.351, 5.599, 10.226], [0.974, 1.732, 9.108], [5.594, 0.103, 7.211], [3.64, 4.469, 14.267], [8.697, 0.231, 11.077], [1.512, 9.627, 7.687], [6.293, 8.388, 10.78], [10.091, 1.973, 8.281], [9.031, 7.063, 9.639], [4.36, 3.807, 9.585], [7.318, 10.379, 5.225], [6.938, 1.181, 9.39], [4.012, 4.351, 11.076], [7.248, 7.787, 14.116], [7.854, 5.862, 5.94], [1.434, 7.113, 5.923], [0.154, 9.428, 12.268], [2.936, 8.233, 9.584], [1.994, 0.681, 5.658], [9.397, 4.352, 7.311], [0.409, 7.938, 11.699], [10.308, 0.23, 11.396], [10.49, 2.906, 11.345], [10.0, 6.802, 12.472], [4.88, 7.646, 11.127], [5.011, 2.874, 6.022], [5.503, 6.865, 5.722], [4.252, 7.87, 5.73], [7.609, 7.513, 10.358], [2.002, 7.674, 11.793], [0.707, 0.391, 10.018], [9.069, 6.907, 8.036], [4.816, 9.271, 5.014], [10.267, 7.994, 10.172], [3.199, 5.714, 10.813], [6.836, 3.971, 11.463], [2.5, 8.381, 8.078], [2.096, 2.129, 6.414], [8.59, 2.023, 6.215], [3.289, 7.322, 10.869], [5.71, 4.23, 5.441], [5.738, 3.947, 8.706], [9.382, 5.429, 11.834], [9.078, 2.696, 10.54], [7.875, 1.582, 10.658], [10.432, 4.27, 12.169], [1.685, 7.072, 7.543], [0.053, 6.23, 5.804], [9.991, 10.393, 5.931], [1.025, 9.971, 6.157], [5.404, 4.59, 11.867], [6.66, 10.376, 8.393], [6.28, 5.552, 6.229], [3.852, 8.416, 7.197], [5.303, 1.534, 5.14], [3.381, 3.003, 5.988], [5.571, 2.79, 7.567], [1.128, 8.597, 5.328], [0.144, 1.569, 12.259], [5.718, 0.02, 5.588], [2.946, 6.941, 5.237], [4.852, 9.066, 17.109], [6.466, 6.404, 19.881], [6.471, 9.256, 22.166], [5.032, 7.783, 19.69], [8.02, 7.721, 19.517], [6.468, 4.01, 22.167], [10.146, 0.326, 18.166], [8.221, 3.684, 23.978], [8.221, 8.935, 23.979], [4.719, 5.124, 22.461], [10.051, 7.562, 15.329], [1.219, 0.155, 20.28], [6.479, 1.119, 19.883], [9.97, 9.258, 22.163], [1.227, 1.241, 23.926], [8.219, 10.372, 22.453], [3.465, 1.589, 16.272], [10.255, 1.444, 19.873], [6.157, 3.535, 18.034], [9.973, 1.283, 21.972], [4.721, 1.241, 23.925], [2.967, 4.011, 22.168], [4.608, 3.441, 16.786], [7.794, 3.652, 16.881], [4.721, 10.371, 22.454], [1.457, 3.361, 13.82], [1.218, 3.681, 23.986], [7.873, 8.897, 16.681], [4.133, 6.719, 15.871], [6.47, 6.534, 21.976], [2.969, 7.787, 23.557], [2.769, 0.858, 18.215], [2.969, 2.534, 23.553], [3.587, 8.511, 15.51], [9.97, 2.537, 23.554], [8.026, 5.972, 16.043], [8.612, 9.353, 18.568], [1.216, 8.934, 23.98], [1.22, 5.122, 22.46], [9.842, 6.414, 19.648], [6.58, 9.224, 12.201], [2.972, 1.288, 21.965], [2.073, 3.27, 16.39], [3.127, 6.586, 19.797], [4.716, 3.682, 23.981], [1.45, 9.654, 17.99], [3.42, 4.986, 16.396], [9.973, 4.006, 22.167], [8.213, 1.244, 23.923], [3.003, 5.525, 18.219], [1.226, 6.494, 23.929], [1.219, 10.374, 22.452], [8.381, 0.125, 20.303], [2.974, 6.537, 21.973], [2.968, 9.262, 22.171], [9.97, 6.533, 21.976], [8.222, 6.493, 23.931], [4.679, 5.365, 20.434], [3.011, 1.773, 19.918], [6.468, 1.284, 21.967], [4.721, 8.931, 23.979], [6.471, 7.785, 23.558], [2.46, 10.217, 16.134], [1.186, 5.864, 20.261], [9.97, 7.79, 23.555], [1.237, 2.722, 19.816], [4.887, 2.491, 19.456], [6.468, 2.536, 23.551], [8.222, 5.123, 22.458], [4.72, 6.491, 23.935], [10.384, 8.265, 18.759], [7.564, 2.574, 19.258], [7.904, 4.914, 12.251], [8.289, 7.605, 15.536], [0.89, 3.995, 15.339], [5.309, 1.045, 16.454], [1.03, 7.268, 15.487], [4.483, 9.216, 18.889], [4.61, 0.015, 20.2], [4.834, 8.692, 13.922], [3.197, 3.302, 12.051], [2.981, 3.271, 13.619], [8.255, 5.339, 20.386], [9.722, 4.163, 15.61], [6.746, 10.353, 18.338], [1.359, 5.738, 15.592], [9.553, 5.286, 17.904], [6.207, 5.419, 18.223], [6.29, 10.077, 16.565], [1.594, 7.896, 16.783], [2.784, 8.593, 19.034], [3.474, 1.944, 14.208], [6.338, 8.973, 13.746], [6.669, 10.126, 14.679], [1.893, 7.878, 14.4], [8.775, 4.787, 16.65]]}, "structure_after_r2SCAN": {"cell_angstrom": [10.5, 10.5, 29.0], "elements": "O Si O Si O O O O O O Si O Si O O O O Si O Si O O O Si O O Si O O O O Si Si Si O O Si O Si O O O O O O O Si Si Si O Si O Si Si O Si O O O O Si O Si Si O O O O O O Si O O Hf O O O O O O O Hf O O Hf O O Hf Hf Hf Hf O O O O O Hf O O O O O Hf O Hf Hf Hf O Hf O Hf Hf O O O Hf O Hf Hf O O O O Hf O O O O O O Hf O O Hf O O Hf O O Hf Hf O O O O Al Al O P Al O O O P O O O O O O Al O O O P O O P", "tags": "100011000101101101011011100110011111000111001110001001111000010000000100112112122211122211122211212112212121122112112112212212222112221121122211111111111111111111111111", "positions_angstrom": [[1.154, 2.911, 10.207], [8.499, 0.38, 6.237], [6.005, 5.307, 7.83], [9.253, 5.872, 6.772], [6.946, 2.354, 11.764], [6.933, 4.004, 9.797], [2.183, 1.842, 8.018], [8.112, 10.235, 7.681], [0.698, 2.908, 6.098], [6.13, 9.254, 9.428], [9.8, 2.844, 6.945], [9.427, 5.565, 10.222], [0.974, 1.72, 9.108], [5.594, 0.103, 7.211], [3.772, 4.309, 14.189], [8.695, 0.213, 11.058], [1.512, 9.627, 7.687], [6.325, 8.331, 10.743], [10.091, 1.973, 8.281], [9.057, 7.021, 9.638], [4.365, 3.839, 9.573], [7.318, 10.379, 5.225], [6.932, 1.176, 9.394], [4.057, 4.327, 11.088], [7.459, 7.723, 14.051], [7.854, 5.862, 5.94], [1.434, 7.113, 5.923], [0.146, 9.403, 12.263], [2.956, 8.178, 9.568], [1.994, 0.681, 5.658], [9.397, 4.352, 7.311], [0.424, 7.924, 11.681], [10.303, 0.201, 11.382], [10.508, 2.872, 11.364], [10.038, 6.778, 12.459], [4.904, 7.606, 11.081], [5.011, 2.874, 6.022], [5.503, 6.865, 5.722], [4.252, 7.87, 5.73], [7.617, 7.426, 10.327], [2.02, 7.701, 11.764], [0.706, 0.371, 10.008], [9.069, 6.907, 8.036], [4.816, 9.271, 5.014], [10.276, 7.978, 10.16], [3.191, 5.673, 10.907], [6.872, 3.966, 11.449], [2.5, 8.381, 8.078], [2.096, 2.129, 6.414], [8.59, 2.023, 6.215], [3.307, 7.286, 10.868], [5.71, 4.23, 5.441], [5.738, 3.947, 8.706], [9.44, 5.394, 11.832], [9.092, 2.684, 10.557], [7.882, 1.573, 10.655], [10.482, 4.233, 12.198], [1.685, 7.072, 7.543], [0.053, 6.23, 5.804], [9.991, 10.393, 5.931], [1.025, 9.971, 6.157], [5.455, 4.622, 11.842], [6.66, 10.376, 8.393], [6.28, 5.552, 6.229], [3.852, 8.416, 7.197], [5.303, 1.534, 5.14], [3.381, 3.003, 5.988], [5.571, 2.79, 7.567], [1.128, 8.597, 5.328], [0.134, 1.526, 12.261], [5.718, 0.02, 5.588], [2.946, 6.941, 5.237], [5.044, 8.909, 16.913], [6.709, 5.944, 19.731], [6.723, 8.966, 22.075], [5.344, 7.4, 19.457], [8.265, 7.316, 19.332], [6.721, 3.719, 22.076], [10.39, 0.015, 18.098], [8.474, 3.393, 23.887], [8.473, 8.644, 23.888], [4.971, 4.833, 22.37], [10.233, 7.308, 15.302], [1.492, -0.146, 20.171], [6.68, 0.782, 19.812], [10.222, 8.967, 22.072], [1.48, 0.951, 23.835], [8.472, 10.082, 22.362], [3.685, 1.414, 16.24], [10.502, 1.144, 19.779], [6.412, 2.97, 17.704], [10.225, 0.992, 21.881], [4.974, 0.951, 23.834], [3.22, 3.72, 22.077], [4.736, 3.229, 16.605], [8.036, 3.414, 16.604], [4.974, 10.081, 22.363], [1.629, 3.139, 13.733], [1.47, 3.391, 23.895], [8.111, 8.8, 16.592], [4.35, 6.527, 15.848], [6.722, 6.243, 21.885], [3.222, 7.497, 23.467], [2.994, 0.673, 18.113], [3.222, 2.244, 23.462], [3.758, 8.293, 15.409], [10.223, 2.246, 23.463], [8.14, 5.835, 15.996], [8.846, 9.023, 18.542], [1.468, 8.644, 23.889], [1.472, 4.831, 22.37], [10.095, 6.09, 19.546], [6.675, 9.143, 12.161], [3.225, 0.997, 21.875], [2.227, 2.984, 16.296], [3.402, 6.348, 19.716], [4.968, 3.391, 23.891], [1.728, 9.409, 17.982], [3.597, 4.814, 16.326], [10.226, 3.716, 22.076], [8.465, 0.954, 23.832], [3.184, 5.291, 18.15], [1.478, 6.203, 23.839], [1.471, 10.083, 22.362], [8.623, -0.206, 20.215], [3.227, 6.247, 21.882], [3.221, 8.971, 22.08], [10.222, 6.243, 21.885], [8.474, 6.203, 23.84], [4.894, 5.073, 20.351], [3.276, 1.503, 19.854], [6.721, 0.993, 21.876], [4.974, 8.64, 23.888], [6.723, 7.495, 23.467], [2.73, 10.02, 16.029], [1.436, 5.58, 20.177], [10.223, 7.499, 23.464], [1.48, 2.42, 19.765], [5.159, 2.189, 19.364], [6.72, 2.246, 23.46], [8.474, 4.833, 22.367], [4.973, 6.2, 23.844], [10.634, 7.992, 18.756], [7.834, 2.024, 18.9], [7.955, 4.89, 12.231], [8.477, 7.46, 15.474], [1.065, 3.776, 15.258], [5.721, 1.003, 16.695], [1.214, 7.035, 15.449], [4.922, 8.934, 18.759], [4.812, -0.277, 20.146], [4.989, 8.435, 13.817], [3.369, 3.135, 11.992], [3.156, 3.082, 13.56], [8.534, 4.981, 20.293], [9.902, 4.138, 15.361], [6.758, 9.756, 18.464], [1.573, 5.51, 15.58], [9.746, 5.035, 17.738], [6.437, 4.843, 18.172], [6.505, 9.888, 16.545], [1.785, 7.698, 16.718], [3.138, 8.361, 18.919], [3.697, 1.773, 14.156], [6.463, 8.839, 13.696], [6.682, 10.007, 14.646], [2.051, 7.614, 14.329], [8.947, 4.62, 16.473]]}, "run_times": ["melt and quench of 2 cells with the learned potential PET-MAD, 64 runs (168 atoms): 2,604 to 7,128 s each on 4 vCPUs (AMD EPYC, Intel Xeon).", "r²SCAN relaxation, 127 runs (168 atoms): 114 to 1,436 s each on 16 vCPUs (AMD EPYC, Intel Xeon).", "HSE06 single point, 4 runs (168 atoms): 409 to 771 s each on 16 vCPUs (AMD EPYC, Intel Xeon)."]}